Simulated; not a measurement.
{"formula": "NbB", "space_group": "Cmcm", "property": "shifts of the vibrations at Γ with pressure", "method": {"name": "harmonic modes at Γ, from force constants by perturbation theory in r²SCAN, in cells with 2% less and more volume, with the shape and atoms relaxed", "program": "The DFT code, with our own scripts for the modes and their slopes", "known_error": "In our only test on a metal, Sb, the slope was nearly twice the measured one, while in 14 insulators without moments, half of 62 measured slopes, all under 10 cm⁻¹ per GPa, were met within 0.4."}, "notes": ["A Grüneisen parameter is −d ln ν/d ln V, and a slope is that times the frequency over the bulk modulus, both at zero pressure and 0 K.", "In our tests, two codes' Grüneisen parameters differed by up to 0.15 for lines above 170 cm⁻¹, and mostly by up to 0.4 for those from 90 to 150, and none under 90 was compared.", "The k-points can move a metal's low modes far: in our tests a denser mesh raised one by half in one metal, and made a large imaginary one real in another."], "caution": "Some of these results are doubtful; see the notes after them.", "structure": {"cell": {"a": 3.299, "b": 8.744, "c": 3.166}, "sites": [["Nb", "4c", 0, 0.1453, 0.25], ["B", "4c", 0, 0.4417, 0.25]], "relaxed_in": "r²SCAN", "starting_structure": "a measured one from the Crystallography Open Database"}, "values": {"highest_mode_slope_cm-1_per_GPa": 3.9, "highest_mode_gruneisen_parameter": 1.77, "least_gruneisen_parameter_of_modes_from_50_cm-1": 1.33, "modes": [{"frequency_cm-1": 225, "symmetry": "B1g", "allowed_in": "Raman", "gruneisen_parameter": 1.8, "slope_cm-1_per_GPa": 1.5, "kinetic_energy_and_motion": "Nb 99%"}, {"frequency_cm-1": 225, "symmetry": "B3g", "allowed_in": "Raman", "gruneisen_parameter": 1.59, "slope_cm-1_per_GPa": 1.3, "kinetic_energy_and_motion": "Nb 98%"}, {"frequency_cm-1": 283, "symmetry": "Ag", "allowed_in": "Raman", "gruneisen_parameter": 1.63, "slope_cm-1_per_GPa": 1.7, "kinetic_energy_and_motion": "Nb 100%"}, {"frequency_cm-1": 474, "symmetry": "B1u", "allowed_in": "infrared", "gruneisen_parameter": 1.47, "slope_cm-1_per_GPa": 2.6, "kinetic_energy_and_motion": "B 90%"}, {"frequency_cm-1": 500, "symmetry": "B2u", "allowed_in": "infrared", "gruneisen_parameter": 1.59, "slope_cm-1_per_GPa": 2.9, "kinetic_energy_and_motion": "B 90%"}, {"frequency_cm-1": 562, "symmetry": "Ag", "allowed_in": "Raman", "gruneisen_parameter": 1.55, "slope_cm-1_per_GPa": 3.2, "kinetic_energy_and_motion": "B 100%; stretches B–B"}, {"frequency_cm-1": 566, "symmetry": "B3u", "allowed_in": "infrared", "gruneisen_parameter": 1.48, "slope_cm-1_per_GPa": 3.1, "kinetic_energy_and_motion": "B 90%"}, {"frequency_cm-1": 570, "symmetry": "B1g", "allowed_in": "Raman", "gruneisen_parameter": 1.33, "slope_cm-1_per_GPa": 2.8, "kinetic_energy_and_motion": "B 99%"}, {"frequency_cm-1": 603, "symmetry": "B3g", "allowed_in": "Raman", "gruneisen_parameter": 1.77, "slope_cm-1_per_GPa": 3.9, "kinetic_energy_and_motion": "B 98%; stretches B–B"}], "bulk_modulus_GPa": 272, "percent_change_of_axes_for_1_percent_of_volume": {"a": 0.34, "b": 0.35, "c": 0.31}}, "ground_state": {"method": "r²SCAN", "program": "dft", "energy_above_hull_meV_per_atom": 0, "magnetic_order": "none"}, "notes_on_the_results": {"notes": ["If it's really a metal, free electrons largely hide the infrared lines.", "A separate calculation of its harmonic spectrum, by frozen waves, found no imaginary mode at its own wavevectors."]}, "run_times": {"this_property": ["r²SCAN relaxation in a fixed cell, 6 runs (4 atoms, 4,400 k-points): from 7 s (1 step) to 35 s (4 steps) on 16 vCPUs, summing to 1.8 min.", "r²SCAN DFPT Γ-point phonons with their ground state, 3 runs (4 atoms, 4,500 k-points): 81 s to 1.9 min each on 16 vCPUs (AMD EPYC), summing to 5.0 min.", "Together these used 1.8 vCPU-hours."]}}